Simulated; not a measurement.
{"formula": "MgCd4S5", "space_group": "R3m", "property": "refractive index and optical absorption", "method": {"name": "r²SCAN+rVV10 by independent particles, moved to HSE06's gap, without excitons, local fields, phonons or spin–orbit coupling", "program": "dft", "known_error": "In our tests on 54 crystals with direct gaps over 1.2 eV, it missed the refractive index measured below the gap by 3% on average, while Abbe numbers were about a quarter too high, and absorption near the edge was often only half the measured."}, "notes": ["The onsets share the error of HSE06's gap. In our tests on 150 semiconductors to which it gave 1 to 4 eV, HSE06 missed the measured gap by 0.3 eV on average, and was up to about 1 eV too narrow in ionic ones.", "The remaining notes are on the crystal's structure and ground state.", "The gap in r²SCAN+rVV10 is typically 20 to 30% too narrow, by our tests."], "values": {"refractive_index_at_long_wavelengths": 2.23, "electronic_permittivity": 4.96, "refractive_index_at_589_nm": 2.37, "refractive_index_at_589_nm_by_polarisation": {"across c": 2.38, "along c": 2.37}, "birefringence_at_long_wavelengths": 0.003, "birefringence_at_589_nm": 0.011, "abbe_number": null, "onset_of_direct_absorption_at_1_per_μm_eV": 2.42, "onset_above_band_gap_eV": 0.03, "onset_of_direct_absorption_at_10_per_μm_eV": 3.64, "direct_absorption_at_589_nm_per_μm": 0, "efficiency_of_an_ideal_solar_cell_0.5_μm_thick_by_direct_absorption_percent": 13.7}, "structure": {"cell": {"a": 4.108, "c": 50.327}, "sites": [["Mg", "3a", 0, 0, 0], ["Cd", "3a", 0, 0, 0.2], ["Cd", "3a", 0, 0, 0.398], ["Cd", "3a", 0, 0, 0.6008], ["Cd", "3a", 0, 0, 0.7991], ["S", "3a", 0, 0, 0.1497], ["S", "3a", 0, 0, 0.3476], ["S", "3a", 0, 0, 0.5506], ["S", "3a", 0, 0, 0.7488], ["S", "3a", 0, 0, 0.9516]], "relaxed_in": "r²SCAN+rVV10", "starting_structure": "a calculated one from the Alexandria database"}, "ground_state": {"method": "r²SCAN+rVV10", "program": "dft", "energy_above_hull_meV_per_atom": 16, "magnetic_order": "none"}, "notes_on_the_results": {"notes": ["Every transition is moved up by 0.61 eV, which makes the least direct gap 2.39 eV, as in HSE06. That is also its band gap.", "The transition across r²SCAN+rVV10's least direct gap, at Γ, is allowed: its Kane energy 2|p|²/m is 5.3 eV, as a mean over polarisations (7.9 across c and 0.00 along c). That is summed over the 2 transitions within about 0.03 eV of the lowest. Another strong transition lies only 0.12 eV higher, and isn't counted.", "Some polarisation reaches 1 per μm at 2.40 eV, and at 2.53 eV all of them do, a spread of 0.12 eV. By axis, it is first reached at 2.40 eV across c and 2.53 eV along c.", "Up to 9 eV, the mean ε₂, smoothed, has peaks of 4.5 at 5.1 eV, 8.7 at 6.7 eV and 7.9 at 8.6 eV.", "The mean index rises by 0.1854 from 656 to 486 nm, for an Abbe number of 7.4, which doesn't count, since the crystal absorbs at or near those wavelengths.", "Sunlight (AM1.5G) offers 7.7 mA/cm² above the band gap of 2.39 eV, of which a film 500 nm thick on a mirror, with no reflection at its front, absorbs 7.1. With only the radiative loss of a perfect absorber with that gap, a film's efficiency would be 13.7%."]}, "run_times": {"this_property": ["HSE06 single point (10 atoms, 49 k-points): 45 s on 16 vCPUs (AMD EPYC).", "r²SCAN+rVV10 single point with independent-particle optics, 2 runs (10 atoms, 100 k-points): 51 s (1 k-point for the optics, 18 empty bands) and 5.0 min (46 empty bands) on 4 vCPUs (Intel Xeon).", "Together these used 35 vCPU-minutes."]}}